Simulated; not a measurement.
{"material": "Cmcm ZrSi₂(010) on Pm-3m YPd₃(100)", "family": "joints between two conductors", "design": {"substrate": "YPd3", "film": "ZrSi2", "fit": 1}, "method": "One abrupt interface between two stoichiometric slabs in vacuum, at 0 K, with the film strained to the substrate. Indices are on the axes of each space group's standard setting. Each crystal was relaxed beforehand in r²SCAN+rVV10 in VASP. The learned potential PET-MAD ranked its faces and endings, and with D3 chose the arrangement, and but for magnetic metals and some other magnets set the film's thinning and inner displacements and each slab's far face, which DFT holds as they are. r²SCAN+rVV10 in our DFT code (PAW, 480 eV, dipole correction) relaxed up to 6 Å on each side of the interface, and the same atoms of each slab alone, for up to three pairs of endings. The values are those of the pair with the highest work of separation less the cost of its two cuts, which is the potential's less what the bare slabs gain in DFT.", "check_against_measurements": {"summary": "The works were compared with published values for 30 pairs. The 6 pairs of solid elements, whose values rest on estimated surface energies, were 0.27 J/m² off (root mean square), but the 24 of a metal on a carbide, nitride or boride, mostly measured as liquid drops and then raised by 28% (the median by which the solid metals' calculated surface energies exceed their liquids' measured surface tensions), were 1.3 J/m² too high on average, and their differences hardly beat predicting none (1.15 against 1.26 J/m²). The work functions of 41 faces, nearly all of elements, were 0.31 eV off, and 0.11 eV too low on average. Works between other compounds, and the distance, are unchecked. About a fifth of the library was added after this comparison: most of its magnets, ordered alloys and semimetals, every crystal of over 24 atoms, and those with Pr, Nd or a noble gas.", "properties": {"work of separation": {"bar": "missed, with an error in a change of 1.18 J/m², against a bar of 0.45 and 1.44 for predicting no change", "least_change_taken_as_resolved": "1.45 J/m²"}, "contact potential": {"bar": "missed, with an error in a change of 0.41 eV, against a bar of 0.30 and 0.82 for predicting no change", "least_change_taken_as_resolved": "0.45 eV"}}}, "warnings": ["Nothing tests how far the two crystals would react in time, or whether this interface could be grown. Other faces, endings or oxygen contents can give very different values."], "substrate": {"formula": "YPd3", "space_group": "Pm-3m", "lattice_lengths_A": [4.083, 4.083, 4.083], "face": "(100)", "cells_in_the_ending": 1, "outer_planes_before_relaxing": "Pd₂, YPd at 2.0 Å", "on_the_relaxed_bare_face": "each element's outermost atom lies at a depth of 0.0 Å for Pd and 1.9 Å for Y", "bare_work_function_eV": 4.83}, "film": {"formula": "ZrSi2", "space_group": "Cmcm", "lattice_lengths_A": [3.682, 14.811, 3.664], "face": "(010)", "cells_in_the_ending": 1, "outer_planes_before_relaxing": "Si₂, Zr at 2.1 Å, Si at 2.9 Å", "on_the_relaxed_bare_face": "each element's outermost atom lies at a depth of 0.0 Å for Si and 2.2 Å for Zr", "note": "The lattice lengths are the unstrained crystal's, and the bare levels the strained film's.", "bare_work_function_eV": 5.43}, "fit": "5 cells of ZrSi₂(010) on 4 of YPd₃(100), with [201] along [010], in 66.7 Å² and 108 atoms; the film is strained by −0.3% and −0.8% in the plane and +0.6% along its normal", "values": {"work_of_separation_J_per_m2": 4.5, "shortest_distance_across_A": 2.36, "contact_potential_eV": 0.61}, "standard_errors": {"work_of_separation_J_per_m2": 0.22, "contact_potential_eV": 0.57, "shortest_distance_across_A": 0.02}, "definitions": {"work_of_separation_J_per_m2": "The energy to part the interface into two relaxed slabs, with the film still strained.", "shortest_distance_across_A": "The shortest distance between an atom of the substrate and one of the film.", "contact_potential_eV": "The film's work function less the substrate's, on the bare faces that join.", "standard_errors": "Rough allowances for tied endings, a field in a slab, charge in r²SCAN's bands or a semimetal's gap on the k-mesh. They aren't statistical, and leave out the method's own error."}, "search": ["the learned potential PET-MAD, with D3's dispersion, relaxed 48 placings of 6 pairs of endings, and has a work of separation of 4.36 J/m² for this one", "YPd₃ ends, before relaxing and in one cell of its face, in Pd₂, YPd at 2.0 Å", "ZrSi₂ ends, before relaxing and in one cell of its face, in Si₂, Zr at 2.1 Å, Si at 2.9 Å"], "other_endings": ["in the same DFT with ZrSi₂ ending in Si, Zr at 0.8 Å, Si₂ at 2.9 Å, which ranks 0.30 J/m² behind: contact potential −0.54 eV and work of separation 4.06 J/m², with a bare work function of 4.29 eV for ZrSi₂ and Si–Pd nearest across (its joined cell's furthest atom, of Pd, moved 0.93 Å)", "in the same DFT with ZrSi₂ ending in Zr, Si at 0.8 Å, Si at 2.3 Å, which ranks 0.84 J/m² behind: contact potential −1.46 eV and work of separation 3.64 J/m², with a bare work function of 3.37 eV for ZrSi₂ and Si–Pd nearest across (its joined cell's furthest atom, of Pd, moved 0.69 Å)", "another pair of endings ties with the first, in this ranking or in the potential's alone, so its values could have come first"], "bonding": "shortest distance across 2.36 Å (Si–Pd, the film's atom first); contacts within 1.17 times their covalent radii and 0.7 Å of both atoms' shortest: Si–Pd 42.0 per nm² at 2.36–2.77 Å", "structure": {"cell_A": [[8.166, 0.0, 0.0], [0.0, 8.166, 0.0], [0.0, 0.0, 38.4]], "symbols": "Y Pd Pd Pd Y Pd Pd Pd Y Pd Pd Pd Y Pd Pd Pd Y Pd Pd Pd Y Pd Pd Pd Y Pd Pd Pd Y Pd Pd Pd Y Pd Pd Pd Y Pd Pd Pd Y Pd Pd Pd Y Pd Pd Pd Zr Si Si Zr Si Si Zr Si Si Zr Si Si Zr Si Si Zr Si Si Zr Si Si Zr Si Si Zr Si Si Zr Si Si Zr Si Si Zr Si Si Zr Si Si Zr Si Si Zr Si Si Zr Si Si Zr Si Si Zr Si Si Zr Si Si Zr Si Si", "substrate_atoms": 48, "positions_from_the_learned_potential_A": [[0.0, 0.0, 6.82], [2.04, 2.04, 7.06], [8.17, 2.04, 8.91], [2.04, 0.0, 8.91], [8.16, 8.17, 10.98], [2.04, 2.04, 10.97], [8.16, 2.03, 13.01], [2.02, 0.01, 13.01], [0.0, 8.16, 15.18], [2.01, 2.04, 14.93], [0.64, 2.15, 17.39], [2.16, 7.52, 17.39], [0.0, 4.09, 6.82], [2.04, 6.12, 7.06], [8.17, 6.13, 8.91], [2.04, 4.08, 8.91], [8.16, 4.08, 10.98], [2.04, 6.13, 10.97], [0.01, 6.14, 13.01], [2.04, 4.09, 13.0], [0.0, 4.08, 15.04], [2.04, 6.16, 14.93], [7.53, 6.01, 17.39], [2.06, 4.61, 17.19], [4.08, 0.0, 6.82], [6.12, 2.04, 7.06], [4.08, 2.04, 8.91], [6.12, 0.0, 8.91], [4.08, 8.17, 10.98], [6.12, 2.04, 10.97], [4.08, 2.05, 13.0], [6.14, 8.16, 13.01], [4.08, 8.16, 15.04], [6.12, 2.0, 14.93], [3.57, 2.06, 17.18], [6.01, 0.63, 17.39], [4.08, 4.09, 6.82], [6.12, 6.12, 7.06], [4.08, 6.13, 8.91], [6.12, 4.08, 8.91], [4.08, 4.08, 10.98], [6.12, 6.13, 10.97], [4.09, 6.12, 13.0], [6.12, 4.08, 13.0], [4.09, 4.08, 15.07], [6.16, 6.13, 14.92], [4.61, 6.11, 17.18], [6.12, 3.55, 17.19], [2.45, 7.34, 31.58], [1.63, 4.89, 31.23], [0.82, 6.52, 29.54], [3.27, 5.71, 28.63], [1.63, 4.89, 26.51], [2.45, 7.34, 26.51], [0.82, 6.52, 24.36], [3.27, 5.7, 23.55], [7.35, 5.7, 22.02], [1.63, 4.88, 21.18], [0.0, 4.08, 18.88], [0.82, 6.56, 19.17], [7.35, 5.71, 31.58], [6.53, 3.26, 31.23], [5.72, 4.89, 29.54], [0.0, 4.07, 28.63], [6.53, 3.25, 26.51], [7.35, 5.7, 26.51], [5.72, 4.89, 24.36], [0.0, 4.07, 23.55], [4.08, 4.07, 22.02], [6.54, 3.26, 21.18], [4.97, 2.42, 19.07], [5.73, 4.96, 19.07], [4.08, 4.07, 31.58], [3.26, 1.62, 31.23], [2.45, 3.25, 29.54], [4.9, 2.44, 28.63], [3.27, 1.62, 26.51], [4.09, 4.07, 26.51], [2.45, 3.25, 24.36], [4.9, 2.44, 23.55], [0.82, 2.45, 22.02], [3.28, 1.62, 21.18], [1.6, 0.81, 19.18], [2.43, 3.19, 19.06], [0.81, 2.44, 31.58], [8.16, 8.16, 31.23], [7.35, 1.62, 29.54], [1.63, 0.81, 28.63], [0.0, 8.15, 26.51], [0.82, 2.44, 26.51], [7.35, 1.62, 24.36], [1.64, 0.8, 23.55], [5.71, 0.81, 22.02], [0.0, 8.15, 21.29], [6.57, 7.35, 19.18], [7.35, 1.59, 19.18], [5.71, 0.81, 31.58], [4.9, 6.52, 31.23], [4.08, 8.15, 29.54], [6.53, 7.34, 28.63], [4.9, 6.52, 26.51], [5.72, 0.8, 26.51], [4.09, 8.15, 24.36], [6.54, 7.34, 23.55], [2.46, 7.33, 22.02], [4.9, 6.52, 21.18], [3.21, 5.73, 19.07], [4.08, 8.16, 18.89]], "relaxed_positions_A": [[0.0, 0.0, 6.82], [2.04, 2.04, 7.06], [8.17, 2.04, 8.91], [2.04, 0.0, 8.91], [8.16, 8.17, 10.98], [2.04, 2.04, 10.97], [8.15, 2.02, 13.01], [2.02, 0.01, 13.01], [-0.0, 8.17, 15.18], [2.0, 2.04, 14.93], [0.66, 2.18, 17.41], [2.18, 7.51, 17.41], [0.0, 4.09, 6.82], [2.04, 6.12, 7.06], [8.17, 6.13, 8.91], [2.04, 4.08, 8.91], [8.16, 4.08, 10.98], [2.04, 6.13, 10.97], [0.01, 6.14, 13.01], [2.04, 4.08, 13.0], [-0.0, 4.08, 15.03], [2.03, 6.16, 14.92], [7.51, 5.98, 17.41], [2.08, 4.6, 17.14], [4.08, 0.0, 6.82], [6.12, 2.04, 7.06], [4.08, 2.04, 8.91], [6.12, 0.0, 8.91], [4.08, 8.17, 10.98], [6.12, 2.04, 10.97], [4.08, 2.04, 13.0], [6.14, 8.16, 13.01], [4.08, 8.16, 15.03], [6.13, 2.0, 14.92], [3.57, 2.08, 17.14], [5.99, 0.65, 17.41], [4.08, 4.09, 6.82], [6.12, 6.12, 7.06], [4.08, 6.13, 8.91], [6.12, 4.08, 8.91], [4.08, 4.08, 10.98], [6.12, 6.13, 10.97], [4.08, 6.12, 13.0], [6.12, 4.08, 13.0], [4.08, 4.08, 15.05], [6.16, 6.13, 14.93], [4.61, 6.08, 17.15], [6.09, 3.55, 17.14], [2.44, 7.34, 31.59], [1.63, 4.9, 31.24], [0.82, 6.53, 29.55], [3.27, 5.71, 28.64], [1.63, 4.89, 26.52], [2.45, 7.34, 26.52], [0.82, 6.53, 24.38], [3.27, 5.71, 23.57], [7.35, 5.7, 22.04], [1.65, 4.89, 21.18], [0.0, 4.08, 18.89], [0.8, 6.56, 19.18], [7.34, 5.71, 31.59], [6.53, 3.26, 31.24], [5.72, 4.89, 29.55], [-0.0, 4.08, 28.64], [6.53, 3.26, 26.52], [7.35, 5.71, 26.52], [5.72, 4.89, 24.38], [0.0, 4.08, 23.57], [4.08, 4.08, 22.04], [6.52, 3.27, 21.18], [4.96, 2.41, 19.05], [5.76, 4.95, 19.04], [4.08, 4.08, 31.59], [3.26, 1.63, 31.24], [2.45, 3.26, 29.55], [4.9, 2.44, 28.64], [3.26, 1.63, 26.52], [4.08, 4.08, 26.52], [2.45, 3.26, 24.38], [4.9, 2.44, 23.57], [0.81, 2.45, 22.04], [3.27, 1.64, 21.17], [1.6, 0.8, 19.18], [2.41, 3.2, 19.04], [0.81, 2.45, 31.59], [8.16, 8.16, 31.24], [7.35, 1.63, 29.55], [1.63, 0.81, 28.64], [-0.0, 8.16, 26.52], [0.82, 2.44, 26.52], [7.35, 1.63, 24.38], [1.63, 0.81, 23.57], [5.71, 0.81, 22.05], [0.0, 8.16, 21.3], [6.56, 7.36, 19.18], [7.36, 1.6, 19.18], [5.71, 0.81, 31.59], [4.89, 6.53, 31.24], [4.08, 8.16, 29.55], [6.53, 7.34, 28.64], [4.9, 6.52, 26.52], [5.72, 0.81, 26.52], [4.08, 8.16, 24.38], [6.53, 7.34, 23.57], [2.46, 7.35, 22.05], [4.89, 6.52, 21.17], [3.2, 5.75, 19.05], [4.08, 8.16, 18.89]], "largest_force_eV_per_A": 0.021}, "run_times": ["structure search with the learned potential PET-MAD and D3 (108 atoms): 207 s on 16 vCPUs (Intel Xeon).", "r²SCAN+rVV10 relaxation of a slab in our DFT code, 7 runs (48 to 108 atoms): 23 to 184 s each on 16 vCPUs (AMD EPYC, Intel Xeon).", "r²SCAN+rVV10 single point of a slab in our DFT code, 7 runs (48 to 108 atoms): 25 to 252 s each on 16 vCPUs (AMD EPYC, Intel Xeon)."]}